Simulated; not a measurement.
{"material": "amorphous Be₀.₈Si₀.₂O₁.₂ on Si", "family": "amorphous insulators on silicon, germanium and other cubic channels", "design": {"channel": "Si", "host": "Be", "guest": "Si", "share": 0.2, "nitrogen": 0}, "what": "one cell of amorphous Be₀.₈Si₀.₂O₁.₂", "formula": "Be52O78Si13", "method": "Quenched from the melt with the learned potential PET-MAD, which also gave the vibrations, and relaxed with its cell in r²SCAN (our DFT code). The gap with vibrations is from one snapshot, so its difference from the gap at rest is noisy. A gap is at Γ. It passes over one filled level for every 20 anions, and up to as many empty ones that are spread over fewer than ten atoms. The optical permittivity is from r²SCAN in VASP.", "check_against_measurements": {"summary": "This method failed its check, against internal photoemission from one group on 12 channels and photoemission from seven groups on silicon. Between channels, a change in the insulator's conduction edge over the channel's valence edge was 0.68 eV off (root mean square), where 0.5 was allowed and predicting no change gives 0.70. A change of insulator was 0.69 eV off for electrons, against 0.64, and 0.87 for holes, against 0.92. Without silica, both were about twice as far off as predicting no change. Against internal photoemission, the conduction edges of insulators other than silica lay 0.5 eV too low on silicon, on average, and 0.5 eV too high on germanium. Barriers for holes were 0.7 eV too high on average, and Al₂O₃'s and HfO₂'s on silicon 0.9 to 2.3 eV too high. Nine of the alloy channels weren't compared, SiGe among them. The channel's gap, which the barrier for electrons subtracts, is unchecked, as are the density, the permittivity and the bonds.", "properties": {}}, "caveats": ["By our own rule, a cell is partly crystallised if its cations' strongest Bragg peak is over half a perfect crystal's. Glassy ones have 0.15 to 0.4 of it, and some lie between.", "The hybrid's gaps of these glasses can miss those of real films by about 2 eV either way. Silica's is 9.9 eV against a measured 8.9 (Afanas'ev and Stesmans, 2000)."], "quench_ps": 14.4, "partly_crystallised": false, "density_g_cm3": 2.309, "optical_permittivity_zz": 2.461, "gap_ev": {"r2scan": 5.069, "hse06": 6.213, "dielectric_dependent_pbe0": 8.519, "dielectric_dependent_pbe0_with_vibrations": 8.142}, "cations": {"Be": {"anions_around": 3.404, "median_bond_angstrom": 1.581}, "Si": {"anions_around": 4.0, "median_bond_angstrom": 1.632}}, "largest_force_left_ev_angstrom": 0.052, "structure_from_learned_potential": {"lattice_angstrom": [[11.466, 0.0, 0.0], [0.0, 11.466, 0.0], [0.0, 0.0, 11.466]], "sites_fractional": [["O", 0.764, 0.5322, 0.3756], ["O", 0.0915, 0.9798, 0.6435], ["O", 0.7679, 0.8638, 0.1096], ["Be", 0.4226, 0.6463, 0.4034], ["O", 0.684, 0.9746, 0.808], ["O", 0.3686, 0.4216, 0.236], ["Be", 0.0878, 0.9903, 0.1053], ["Si", 0.2781, 0.5469, 0.9254], ["O", 0.7192, 0.2787, 0.0074], ["O", 0.7321, 0.4769, 0.6713], ["O", 0.0023, 0.1613, 0.3835], ["O", 0.823, 0.1973, 0.2141], ["Si", 0.3888, 0.1577, 0.2358], ["Be", 0.1737, 0.8888, 0.7048], ["Be", 0.0134, 0.7626, 0.1461], ["O", 0.3161, 0.1486, 0.3534], ["O", 0.7326, 0.683, 0.5458], ["Be", 0.5547, 0.0255, 0.118], ["O", 0.1058, 0.0695, 0.2089], ["O", 0.3408, 0.9041, 0.5086], ["Be", 0.0513, 0.3195, 0.6586], ["Be", 0.2202, 0.6503, 0.493], ["Be", 0.1761, 0.0367, 0.5434], ["O", 0.5312, 0.5571, 0.4253], ["Be", 0.989, 0.0648, 0.7096], ["Be", 0.5571, 0.6488, 0.053], ["Be", 0.658, 0.2517, 0.8829], ["O", 0.058, 0.35, 0.5306], ["Be", 0.0574, 0.2971, 0.0477], ["O", 0.089, 0.3085, 0.176], ["Be", 0.2266, 0.7374, 0.2777], ["Be", 0.269, 0.2229, 0.6771], ["O", 0.5577, 0.6509, 0.7157], ["O", 0.3361, 0.1099, 0.92], ["O", 0.1485, 0.0141, 0.9904], ["O", 0.7535, 0.779, 0.7222], ["Be", 0.0544, 0.6751, 0.6278], ["O", 0.5373, 0.985, 0.4111], ["Be", 0.289, 0.2208, 0.0117], ["O", 0.2854, 0.1972, 0.1436], ["Be", 0.4926, 0.6372, 0.8258], ["O", 0.9469, 0.1774, 0.6244], ["O", 0.1392, 0.7228, 0.159], ["Be", 0.8968, 0.541, 0.1783], ["Be", 0.3034, 0.404, 0.3548], ["O", 0.9033, 0.6792, 0.1569], ["O", 0.8692, 0.8705, 0.9023], ["O", 0.345, 0.6461, 0.2725], ["O", 0.3959, 0.3092, 0.97], ["Si", 0.8399, 0.2471, 0.6898], ["O", 0.1904, 0.7503, 0.4069], ["O", 0.7911, 0.2068, 0.8166], ["O", 0.6329, 0.3627, 0.4519], ["Be", 0.1165, 0.4618, 0.4847], ["O", 0.5076, 0.7255, 0.9313], ["Be", 0.4937, 0.4272, 0.9387], ["Be", 0.2403, 0.8793, 0.4144], ["O", 0.4314, 0.0326, 0.1758], ["O", 0.1537, 0.244, 0.9616], ["Be", 0.205, 0.7691, 0.8213], ["Be", 0.0802, 0.4086, 0.2683], ["Be", 0.5748, 0.1038, 0.4465], ["O", 0.925, 0.3657, 0.717], ["Be", 0.9004, 0.2166, 0.316], ["Be", 0.663, 0.5067, 0.121], ["Be", 0.9801, 0.8917, 0.6176], ["Si", 0.8209, 0.3787, 0.9954], ["Si", 0.7966, 0.9008, 0.7832], ["O", 0.3464, 0.606, 0.5097], ["O", 0.2887, 0.564, 0.0687], ["O", 0.2472, 0.8983, 0.8166], ["Be", 0.8681, 0.4395, 0.364], ["O", 0.1824, 0.4567, 0.8872], ["Be", 0.6551, 0.3937, 0.6048], ["O", 0.9377, 0.2963, 0.9875], ["O", 0.8197, 0.4677, 0.885], ["O", 0.5659, 0.3526, 0.8419], ["Be", 0.7081, 0.1417, 0.2676], ["Be", 0.0838, 0.0624, 0.3434], ["O", 0.5148, 0.4064, 0.6172], ["Be", 0.3374, 0.9358, 0.1583], ["Be", 0.1056, 0.117, 0.9188], ["O", 0.3781, 0.3807, 0.4613], ["O", 0.9573, 0.7689, 0.5822], ["O", 0.8061, 0.4653, 0.1072], ["O", 0.3369, 0.8876, 0.0252], ["O", 0.6063, 0.4443, 0.2352], ["O", 0.5518, 0.947, 0.0006], ["O", 0.4782, 0.7704, 0.3804], ["Si", 0.6366, 0.7355, 0.6398], ["Be", 0.7531, 0.6701, 0.4146], ["O", 0.4046, 0.5317, 0.8618], ["Be", 0.1668, 0.3323, 0.8536], ["O", 0.9872, 0.8932, 0.1022], ["O", 0.7305, 0.2652, 0.605], ["Be", 0.1602, 0.1925, 0.1948], ["Be", 0.8932, 0.1619, 0.9082], ["O", 0.8598, 0.3136, 0.4139], ["O", 0.1728, 0.4382, 0.359], ["Be", 0.9803, 0.2497, 0.484], ["Be", 0.5994, 0.0166, 0.8931], ["Si", 0.4324, 0.2059, 0.8755], ["Si", 0.468, 0.8327, 0.0145], ["Be", 0.4886, 0.3152, 0.5049], ["O", 0.1432, 0.7553, 0.7046], ["O", 0.2208, 0.6813, 0.9204], ["Be", 0.7645, 0.1589, 0.096], ["Be", 0.3573, 0.1466, 0.4815], ["O", 0.0008, 0.1139, 0.8383], ["O", 0.9617, 0.4765, 0.2753], ["Be", 0.339, 0.5406, 0.1921], ["Be", 0.4163, 0.7689, 0.2577], ["Be", 0.2681, 0.9754, 0.929], ["O", 0.4882, 0.7635, 0.1362], ["O", 0.302, 0.8599, 0.2576], ["O", 0.4852, 0.1822, 0.5097], ["O", 0.7563, 0.7559, 0.3169], ["Si", 0.4755, 0.8786, 0.474], ["O", 0.2593, 0.137, 0.5773], ["Be", 0.2131, 0.6803, 0.0598], ["O", 0.6604, 0.0879, 0.1525], ["Si", 0.6305, 0.4776, 0.3704], ["O", 0.6794, 0.6497, 0.1217], ["Be", 0.8511, 0.7019, 0.6333], ["O", 0.5552, 0.5102, 0.0304], ["O", 0.6925, 0.1497, 0.3985], ["O", 0.1607, 0.2851, 0.7303], ["O", 0.5583, 0.8377, 0.5859], ["O", 0.5616, 0.1456, 0.8869], ["Si", 0.77, 0.741, 0.1806], ["O", 0.9186, 0.6022, 0.708], ["O", 0.3918, 0.2514, 0.7449], ["Be", 0.4893, 0.3684, 0.2219], ["O", 0.1477, 0.9827, 0.4249], ["Be", 0.4877, 0.3513, 0.7316], ["Be", 0.4264, 0.496, 0.5212], ["O", 0.8489, 0.071, 0.0134], ["O", 0.8886, 0.9621, 0.6934], ["Be", 0.7332, 0.2617, 0.4613], ["Si", 0.847, 0.4883, 0.7458], ["O", 0.1159, 0.5799, 0.5478], ["O", 0.5008, 0.2394, 0.2347], ["Si", 0.8657, 0.9294, 0.0307]]}, "structure_after_r2scan": {"lattice_angstrom": [[11.296, -0.023, -0.054], [-0.023, 11.464, -0.016], [-0.054, -0.016, 11.559]], "sites_fractional": [["O", 0.7657, 0.5373, 0.3769], ["O", 0.095, 0.9769, 0.6429], ["O", 0.7644, 0.8631, 0.1075], ["Be", 0.4206, 0.6473, 0.4045], ["O", 0.6828, 0.9721, 0.8078], ["O", 0.3695, 0.4218, 0.2354], ["Be", 0.087, 0.9916, 0.1055], ["Si", 0.2761, 0.5449, 0.9268], ["O", 0.7204, 0.2799, 0.0047], ["O", 0.7344, 0.4804, 0.6696], ["O", 0.0027, 0.1653, 0.3802], ["O", 0.8205, 0.2067, 0.2122], ["Si", 0.3905, 0.1565, 0.2352], ["Be", 0.1772, 0.8853, 0.7041], ["Be", 0.0131, 0.7641, 0.1464], ["O", 0.3151, 0.1511, 0.3507], ["O", 0.7273, 0.6858, 0.5461], ["Be", 0.5549, 0.024, 0.1168], ["O", 0.106, 0.071, 0.2083], ["O", 0.3318, 0.9037, 0.5123], ["Be", 0.0529, 0.3133, 0.6582], ["Be", 0.2154, 0.6499, 0.4908], ["Be", 0.1821, 0.0299, 0.5414], ["O", 0.5307, 0.5591, 0.424], ["Be", 0.9914, 0.0633, 0.7093], ["Be", 0.5589, 0.6432, 0.0519], ["Be", 0.6598, 0.2513, 0.8808], ["O", 0.0633, 0.3476, 0.5325], ["Be", 0.0612, 0.2987, 0.0465], ["O", 0.0924, 0.3107, 0.1743], ["Be", 0.2249, 0.7354, 0.2761], ["Be", 0.2697, 0.2204, 0.6762], ["O", 0.5551, 0.652, 0.7204], ["O", 0.3355, 0.1059, 0.9185], ["O", 0.1476, 0.0125, 0.9913], ["O", 0.7539, 0.7769, 0.7234], ["Be", 0.0508, 0.6717, 0.6287], ["O", 0.5341, 0.9866, 0.4199], ["Be", 0.2908, 0.2177, 0.0107], ["O", 0.2878, 0.1956, 0.1412], ["Be", 0.4913, 0.6348, 0.8299], ["O", 0.9492, 0.177, 0.6263], ["O", 0.1399, 0.7218, 0.1567], ["Be", 0.8975, 0.5433, 0.1781], ["Be", 0.3039, 0.4039, 0.353], ["O", 0.9023, 0.6814, 0.1605], ["O", 0.8697, 0.8701, 0.9036], ["O", 0.3453, 0.6465, 0.2728], ["O", 0.398, 0.3057, 0.967], ["Si", 0.8407, 0.2471, 0.6896], ["O", 0.1852, 0.7472, 0.4031], ["O", 0.791, 0.2062, 0.8145], ["O", 0.6331, 0.3662, 0.4522], ["Be", 0.1186, 0.46, 0.4853], ["O", 0.5064, 0.7208, 0.9383], ["Be", 0.4955, 0.4232, 0.9374], ["Be", 0.2338, 0.8768, 0.4117], ["O", 0.4323, 0.0301, 0.178], ["O", 0.1557, 0.2414, 0.9619], ["Be", 0.2046, 0.7659, 0.8204], ["Be", 0.0813, 0.4094, 0.2666], ["Be", 0.5757, 0.1064, 0.4481], ["O", 0.927, 0.3658, 0.7168], ["Be", 0.8985, 0.2214, 0.3149], ["Be", 0.6648, 0.5045, 0.1221], ["Be", 0.9805, 0.8901, 0.6164], ["Si", 0.8231, 0.3807, 0.9926], ["Si", 0.7973, 0.8996, 0.7839], ["O", 0.344, 0.6068, 0.5096], ["O", 0.291, 0.5653, 0.0685], ["O", 0.2487, 0.8948, 0.8179], ["Be", 0.8698, 0.4443, 0.3646], ["O", 0.1773, 0.4539, 0.8925], ["Be", 0.6561, 0.3963, 0.6045], ["O", 0.9409, 0.2987, 0.985], ["O", 0.8229, 0.4699, 0.8831], ["O", 0.5695, 0.3533, 0.8394], ["Be", 0.7042, 0.1489, 0.2641], ["Be", 0.0824, 0.0641, 0.3414], ["O", 0.5143, 0.4079, 0.6177], ["Be", 0.336, 0.9333, 0.1603], ["Be", 0.1077, 0.1151, 0.9187], ["O", 0.3775, 0.3816, 0.4604], ["O", 0.9551, 0.7684, 0.579], ["O", 0.8083, 0.4673, 0.1037], ["O", 0.3342, 0.8834, 0.0282], ["O", 0.6091, 0.444, 0.2365], ["O", 0.5511, 0.946, 1.0], ["O", 0.475, 0.7731, 0.3862], ["Si", 0.6329, 0.7359, 0.6426], ["Be", 0.7501, 0.6755, 0.4156], ["O", 0.403, 0.5289, 0.8624], ["Be", 0.1658, 0.3295, 0.8551], ["O", 0.9863, 0.8938, 0.1037], ["O", 0.7306, 0.2665, 0.604], ["Be", 0.1623, 0.1939, 0.195], ["Be", 0.8932, 0.1597, 0.9057], ["O", 0.8609, 0.318, 0.4142], ["O", 0.1728, 0.4387, 0.3594], ["Be", 0.983, 0.2523, 0.4805], ["Be", 0.5992, 0.015, 0.8932], ["Si", 0.4322, 0.2015, 0.8737], ["Si", 0.4684, 0.8307, 0.0191], ["Be", 0.4897, 0.3183, 0.5049], ["O", 0.1438, 0.7521, 0.7036], ["O", 0.2193, 0.6793, 0.9197], ["Be", 0.7651, 0.1618, 0.0947], ["Be", 0.3561, 0.153, 0.4788], ["O", 0.0019, 0.1119, 0.8375], ["O", 0.9622, 0.4777, 0.2741], ["Be", 0.3394, 0.5412, 0.1924], ["Be", 0.4168, 0.7714, 0.2613], ["Be", 0.2673, 0.9714, 0.9304], ["O", 0.4902, 0.7691, 0.1425], ["O", 0.2998, 0.8603, 0.2604], ["O", 0.4863, 0.186, 0.5097], ["O", 0.7532, 0.7605, 0.3177], ["Si", 0.47, 0.8803, 0.4803], ["O", 0.259, 0.138, 0.5737], ["Be", 0.2149, 0.6821, 0.058], ["O", 0.6609, 0.0893, 0.15], ["Si", 0.6314, 0.4803, 0.3704], ["O", 0.6781, 0.6479, 0.1254], ["Be", 0.8496, 0.7025, 0.6328], ["O", 0.5569, 0.506, 0.0303], ["O", 0.6927, 0.1528, 0.3957], ["O", 0.1629, 0.2819, 0.7326], ["O", 0.5514, 0.8384, 0.5927], ["O", 0.5635, 0.1442, 0.8865], ["Si", 0.7679, 0.7431, 0.1827], ["O", 0.9231, 0.6039, 0.7072], ["O", 0.3942, 0.2472, 0.7434], ["Be", 0.4911, 0.3678, 0.2212], ["O", 0.1421, 0.9812, 0.423], ["Be", 0.4893, 0.3499, 0.7306], ["Be", 0.4242, 0.497, 0.521], ["O", 0.8491, 0.0715, 0.013], ["O", 0.8897, 0.9599, 0.6942], ["Be", 0.7335, 0.2646, 0.4607], ["Si", 0.8509, 0.4896, 0.7452], ["O", 0.1121, 0.5786, 0.5464], ["O", 0.5043, 0.2388, 0.2349], ["Si", 0.864, 0.9296, 0.0309]]}, "run_times": ["r²SCAN and HSE06 on the channel's crystal in our DFT code (8 atoms): 26 s on 16 vCPUs (Intel Xeon).", "melt, quench and vibrations of the glass with PET-MAD, 6 runs (143 atoms): 2,353 to 3,556 s each on 4 vCPUs (AMD EPYC).", "r²SCAN relaxation of the glass in our DFT code, 6 runs (143 atoms): 131 to 321 s each on 16 vCPUs (AMD EPYC, Intel Xeon).", "levels of the glass in our DFT code, once with HSE06 and twice with dielectric-dependent PBE0, 6 runs (143 atoms): 154 to 404 s each on 16 vCPUs (AMD EPYC, Intel Xeon).", "melt and quench of the insulator on the channel with PET-MAD, 10 runs (258 atoms): 730 to 1,785 s each on 16 vCPUs (AMD EPYC, Intel Xeon).", "r²SCAN relaxation of the stack in our DFT code, 10 runs (258 atoms): 112 to 504 s each on 16 vCPUs (AMD EPYC, Intel Xeon)."]}